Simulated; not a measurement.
{"material": "amorphous Ge₃₁Sb₁₆Se₅₃", "nominal_atomic_percent": {"Ge": 31.0, "Sb": 16.0, "Se": 53.0}, "how_its_cells_were_made": "A learned potential (a NEP) cooled 6 melts of about 100 atoms (starting temperature 1200 K) at 0.7 K/ps, under 0.3 GPa, and another, PET-MAD, annealed them. VASP, in r²SCAN+rVV10 without spin, then relaxed each glass's atoms and volume at 0 K. The melts were cooled under a load, which was chosen to bring six trial glasses near their measured densities. So fast a quench leaves more disorder than a real glass has, and the composition may really crystallise or unmix.", "cell": "Number 2 of 6. One cell's values scatter about the glass's.", "atoms_in_the_cell": {"Ge": 31, "Sb": 16, "Se": 53}, "structure": {"method": "A learned potential's quench, last relaxed in r²SCAN+rVV10 by our DFT code.", "cubic_cell_side_angstrom": 14.125, "positions_angstrom": {"Ge": [[4.56, 6.06, 0.22], [12.05, 8.22, 0.41], [7.89, 13.09, 7.67], [6.29, 11.78, 4.74], [7.21, 0.87, 10.86], [9.02, 8.06, 3.23], [0.32, 4.9, 13.99], [9.35, 3.54, 10.22], [0.22, 12.9, 2.91], [4.23, 4.64, 5.14], [13.85, 11.13, 7.99], [12.08, 3.83, 6.77], [11.89, 3.0, 10.48], [1.6, 12.98, 10.23], [10.51, 11.94, 10.73], [4.55, 11.73, 7.66], [11.08, 7.98, 4.61], [7.07, 3.32, 6.59], [0.14, 1.62, 1.03], [3.85, 6.16, 11.93], [7.64, 10.77, 6.64], [1.43, 8.52, 13.81], [2.85, 6.41, 2.39], [11.3, 4.22, 2.92], [1.6, 8.65, 10.16], [7.42, 13.0, 12.5], [14.03, 7.37, 7.14], [6.86, 8.69, 11.62], [9.79, 9.97, 7.64], [1.17, 4.95, 9.71], [0.31, 1.5, 7.86]], "Sb": [[12.11, 10.53, 4.42], [6.66, 0.2, 4.08], [5.86, 2.95, 1.96], [8.63, 0.89, 6.01], [9.14, 10.34, 1.67], [11.28, 6.86, 11.12], [10.84, 14.08, 4.43], [13.94, 11.99, 13.35], [3.2, 8.48, 5.34], [8.89, 6.2, 13.68], [4.33, 10.13, 13.39], [3.15, 2.37, 12.68], [4.64, 12.08, 1.46], [8.86, 0.08, 2.23], [1.33, 2.26, 4.61], [7.79, 6.74, 6.96]], "Se": [[12.61, 5.25, 9.5], [13.42, 12.48, 10.15], [11.82, 10.41, 1.66], [3.78, 4.05, 10.73], [7.29, 3.2, 9.06], [6.16, 4.24, 13.84], [9.01, 4.75, 5.94], [6.17, 8.32, 14.08], [12.48, 6.1, 4.23], [2.11, 6.91, 8.38], [2.71, 4.01, 0.47], [12.06, 1.61, 8.27], [0.5, 6.96, 1.39], [9.35, 9.85, 9.93], [2.04, 1.09, 9.5], [2.25, 12.58, 12.49], [5.93, 11.22, 11.62], [6.11, 13.83, 0.26], [11.3, 5.18, 13.18], [0.49, 1.82, 12.8], [8.95, 5.98, 10.35], [7.2, 8.18, 4.82], [5.71, 5.17, 3.34], [13.45, 9.39, 12.69], [1.95, 0.66, 2.34], [9.62, 12.16, 13.01], [9.59, 11.4, 4.2], [8.72, 2.3, 12.2], [8.87, 5.94, 2.19], [0.75, 9.24, 5.62], [9.14, 13.84, 9.61], [2.78, 11.18, 9.11], [5.93, 9.85, 8.06], [0.73, 3.72, 7.15], [12.64, 14.08, 1.41], [12.0, 2.45, 4.66], [5.6, 13.81, 8.04], [4.8, 7.76, 10.46], [6.33, 10.52, 2.73], [3.92, 11.56, 5.34], [2.17, 5.87, 4.94], [5.31, 5.36, 7.11], [10.53, 7.78, 6.99], [0.72, 0.08, 5.99], [11.45, 11.56, 7.09], [9.8, 8.66, 13.39], [1.39, 6.66, 11.89], [3.39, 8.78, 2.81], [13.36, 8.93, 9.08], [8.47, 2.67, 2.29], [13.78, 3.73, 2.02], [1.15, 11.17, 1.31], [3.85, 2.3, 5.32]]}}, "density": {"method": "The volume that VASP's r²SCAN+rVV10 gave after the learned potential's quench.", "known_error": "It was about 4% under the measured density in 32 chalcogenide glasses and films.", "g_per_cm3": 4.94}, "thermal_conductivity": {"method": "Calculated by the harmonic theory of Allen and Feldman, in r²SCAN+rVV10 without spin, by our plane-wave PAW DFT code. That relaxed the cell's atoms again at its volume, to 0.003 eV/Å, and found its force constants by perturbation theory, at 300 eV and Γ. They were interpolated to 4×4×4 wavevectors, with the long-ranged forces of the Born charges. A mode's diffusivity sums its couplings to the others by the heat flux, and we gave that sum's delta function a Gaussian's standard deviation of 0.38 meV, which is four spacings of the lower half of the modes. The modes have Bose–Einstein statistics, and the structure is frozen at every temperature. Anharmonicity, the long free paths of sound waves, any electrons' heat and a film's interfaces are left out.", "known_error": "It usually reads low, and it failed its check on changes. For about 35 chalcogenide glasses and films at room temperature, it gave a median of about 0.75 of the measured value, and 0.6 to 1.15 for eight in ten. Most bulk selenides read about 0.7, as did Ge₂Sb₂Te₅, the best-measured film, while one laboratory's films and two Te-rich glasses mostly read high. It followed the changes among bulk Ge–Ga–Se glasses, but among like tellurides it did worse than assuming none. Other temperatures are unchecked, and many such glasses soften or crystallise below 600 K.", "cautions": ["Some of these results are doubtful; see the notes after them."], "at_300_k_w_per_m_k": 0.18, "along_x_y_and_z_at_300_k_w_per_m_k": [0.159, 0.184, 0.199], "by_temperature_w_per_m_k": {"100 K": 0.16, "150 K": 0.172, "200 K": 0.177, "250 K": 0.179, "300 K": 0.18, "400 K": 0.182, "500 K": 0.183, "600 K": 0.183}, "notes_on_the_results": {"cautions": ["In this cell, some interpolated modes away from Γ are imaginary, and are left out."]}}, "dielectric_response": {"method": "Perturbation theory in r²SCAN+rVV10 by our DFT code, on one shifted k-point, with the ions' part from the harmonic modes at Γ. One soft mode can dominate that part in a cell.", "known_error": "These weren't checked against measurements, and defect levels in a quenched cell's gap can inflate them. In 99 chalcogenide cells the electronic constant was a median 6% above that of a method in VASP, and the static one 9%. In this cell, the program warned that the k-points may be too few for this response.", "electronic_dielectric_constant": 11.2, "static_dielectric_constant": 27.2, "mean_born_charges_e": {"Ge": 2.29, "Sb": 2.48, "Se": -2.09}}, "run_times": ["r²SCAN+rVV10 relaxation, perturbation theory with a field and Allen–Feldman sums in our DFT code (100 atoms): 967 s on 16 vCPUs (AMD EPYC)."]}